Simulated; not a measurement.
{"formula": "FeOF", "space_group": "Pnma", "property": "effective masses", "method": {"name": "r²SCAN+U without spin–orbit coupling or phonons, as the bare bands' conductivity masses, averaged over each edge's carriers at 300 K", "program": "The DFT code and BoltzTraP2 26.3.1"}, "notes": ["A carrier's mass is the harmonic mean over directions.", "The distance to the next band is the least at one k-point, among the states within 0.1 eV of the edge.", "The moments are held in their order, which a real crystal may have lost at 300 K. Another order, even of nearly the same energy, can halve or double a heavy mass.", "Values are capped at 50 mₑ. A heavier mass is only rough, and the interpolation's noise can make it far too light.", "These masses can depend strongly on the U, and with the same U two codes differed by a quarter in one of our tests. Real carriers in such a crystal may hop as small polarons, which are left out.", "Coordinates of k are in the reciprocal axes of the conventional cell.", "The remaining notes are on the crystal's structure and ground state.", "In our tests on oxides, the gap in r²SCAN with a U missed measured ones by 0.5 eV on average, and was about as often too wide as too narrow.", "r²SCAN+U can choose the wrong magnetic order, or give one to a crystal that really has none."], "caution": "Some of these results are doubtful; see the notes after them.", "values": {"electron_mass_mₑ": 8.7, "electron_masses_by_direction_mₑ": {"along b": 4.5, "along c": 9.7, "along a": "over 50"}, "electron_density_of_states_mass_mₑ": 13, "effective_density_of_conduction_states_at_300_K_per_cm3": 1.2e+21, "conduction_bottom_at": "near k = (0, 0.26, 0.5)", "distance_to_the_next_conduction_band_of_its_spin_eV": 0.0, "hole_mass_mₑ": 3.7, "hole_masses_by_direction_mₑ": {"along b": 1.4, "along a": 10, "along c": "over 50"}, "hole_density_of_states_mass_mₑ": 8.8, "effective_density_of_valence_states_at_300_K_per_cm3": 6.5e+20, "valence_top_at": "zone-boundary point k = (0, 0, 0.5)", "distance_to_the_next_valence_band_of_its_spin_eV": 0.0}, "structure": {"cell": {"a": 9.577, "b": 3.037, "c": 4.962}, "sites": [["Fe", "4c", 0.1572, 0.25, 0.0218], ["O", "4c", 0.2714, 0.25, 0.3282], ["F", "4c", 0.4683, 0.25, 0.6928]], "relaxed_in": "r²SCAN+U (U = 2.5 eV on Fe)", "starting_structure": "a calculated one from the Materials Project"}, "ground_state": {"method": "r²SCAN+U", "program": "dft", "energy_above_hull_meV_per_atom": 19, "magnetic_order": "antiferromagnetic"}, "notes_on_the_results": {"notes": ["Electrons, whose edge lies at a point near k = (0, 0.26, 0.5): 4.53 mₑ along b, 9.69 along c and 52 along a, with a harmonic mean of 8.74. Their density-of-states mass, with all bands and valleys, is 13.4 mₑ. At the edge's own wavevector, the next band of its spin lies 0.04 eV higher. Among the states within 0.1 eV of the edge, that vertical distance falls to zero.", "Holes, whose edge lies at the zone-boundary point k = (0, 0, 0.5): 1.40 mₑ along b, 10.1 along a and 110 along c, with a harmonic mean of 3.66. Their density-of-states mass, with all bands and valleys, is 8.80 mₑ. At the edge's own wavevector, the next band of its spin lies 0.10 eV lower. Among the states within 0.1 eV of the edge, that vertical distance falls to zero.", "HSE06 puts the valence top at Γ, so the holes' masses may differ from these.", "The remaining notes are on the crystal's structure and ground state.", "Another structure of this formula, one from the Materials Project in space group P4_2/m, lies 17 meV per atom below the crystal."], "on_the_method": {"known_error": "We have no test on magnets or on bands as narrow as its electrons' and holes', whose masses depend strongly on the functional and the U, and whose real carriers often hop as small polarons."}}, "run_times": {"this_property": ["r²SCAN+U single point with band energies, 5 runs (12 atoms, 270 k-points, spin-polarised): from 20 s (bands at 78 k-points) to 47 s (bands at 320 k-points) on 16 vCPUs (AMD EPYC), summing to 2.6 min.", "r²SCAN+U single point with band energies (12 atoms, 270 k-points, bands at 1 k-point, spin-polarised): 32 s on 4 vCPUs (AMD EPYC).", "BoltzTraP2, band interpolation and Boltzmann transport (12 atoms, 20 bands, 567 irreducible k-points): 12 s on 4 vCPUs (AMD EPYC).", "Together these used 44 vCPU-minutes."]}}